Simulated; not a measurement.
{"step": "HI* → H* + I*", "face": "Al₃Ti(110)", "about": "Part of a network of reactions for the thermal atomic layer deposition of Al3Ti on itself. The slab was cut from the crystal at rev-vdW-DF2's lattice (a = 3.833, c = 8.610 Å), and is 8.1 Å thick, with its lowest 57% of atoms held and Al outermost. In rev-vdW-DF2 it had the lowest surface energy of 23 endings of 9 low-index faces that aren't polar, each in its smallest cell, at chemical potentials midway between those of the film's equilibria with its two neighbouring solids. In rev-vdW-DF2's tests of this slab with Cl, CO and an adatom, a finer k-mesh than the energies' moved an energy of adsorption by up to 0.03 eV (1.9%), a wider cell (where the site was the same) by 0.007 eV (0.5%), and more held layers by 0.07 eV (4.5%), where the percentages are of those energies' mean size.", "method": "Plane-wave PAW DFT in our DFT code. rev-vdW-DF2 made the structures and vibrations, from starts that learned potentials proposed, and r²SCAN+rVV10, optB88-vdW and RPBE are single points on those structures. optB88-vdW is close kin to rev-vdW-DF2, so their agreement shows little, and RPBE has no dispersion, so it binds large fragments too weakly. A star marks what is adsorbed. Each fragment is alone in its cell on a clean face, where a film that grows is crowded and rough. Energies are electronic, with no zero-point energy unless they say so. The slab is Al66Ti18, with its lowest 48 atoms held, in a cell of 1.40 nm² by 25 Å, with a dipole correction. Its k-mesh is 2×2 shifted for structures and 3×3 shifted for energies, which are extrapolated from a Gaussian smearing of 0.2 eV. Each energy had a search for lower electronic states. rev-vdW-DF2's also tested for a magnet, and the other methods have spin only where it found one. Wavenumbers are with the slab held still, so by the reduced mass the stretch of a bond to one of its atoms is too low, by up to about half where that atom is much the lighter. Reactants and products are each at their lowest found, and apart, from runs that aren't among those timed here. Free molecules and solids were relaxed in rev-vdW-DF2 too, in cells and meshes of their own, and each method has one cutoff for them and the slab. Atoms count as bonded within 1.22 times the sum of their covalent radii plus 0.1 Å, and hollows of different stacking aren't told apart.", "search": "The learned potential PET-MAD began 18 scans and 40 guesses with the bonds half made, and refined the lowest, which it also tried at 24 other places. Another learned potential climbed from 32 copies of the lowest tops. DFT tried 3 of the lowest paths, and a lower one may exist. Moves between sites and conformers are taken to be faster than the step. One calculator jumped between all these structures, which is the likely cause of any warning on its trajectory's energy.", "known_errors": ["Against 15 barriers of small molecules on Ru, Rh, Ir and NiAl, derived from measurements (three are those of functionals that match molecular beams, one of them RPBE), the mean absolute error was 0.41 eV (46% of the mean size) in rev-vdW-DF2, 0.50 (55%) in r²SCAN+rVV10, 0.35 (39%) in optB88-vdW and 0.16 (18%) in RPBE. On average rev-vdW-DF2 put the 7 from the gas 0.56 eV (77%) too low, the 5 splittings on the surface 0.29 eV (31%) too low and the 3 recombinations 0.28 eV (22%) too high. In rev-vdW-DF2, 29 differences between them of over 0.2 eV (0.87 on average) were 58% off, and 86% had the right sign. So rev-vdW-DF2 missed our pass mark (0.2 eV and 25%, with differences under 50% off and 85% right in sign). RPBE met it. Trends between faces are barely tested. No measured case had a halogen, a precursor or a large ligand, or was on Mo or a silicide.", "A random 162 steps were searched again on PET-MAD alone, about three times as hard and from another seed. In rev-vdW-DF2 its top was over 0.1 eV lower (about 14% of a typical barrier) in 24, and that much higher in 11. Only 10 of the lower ones were converged saddles that lead to the products, and those were at most 0.5 eV lower.", "As a test of the program alone, VASP made r²SCAN+rVV10 single points on the same structures for 1099 steps of smaller fragments without spin. Its barriers differed from our DFT code's by a mean 0.004 eV (0.6% of their mean size), and by at most 0.03."], "outcome": "The top is a saddle that was converged on DFT's forces, with a negative curvature along its mode. DFT relaxations from its two sides gave the structures before and after it. Those could stop at 0.05 eV/Å, so either may be a shelf and no true minimum.", "top_above_the_reactants_eV": {"rev-vdW-DF2": -0.02, "r²SCAN+rVV10": -0.01, "optB88-vdW": -0.01, "RPBE": 0.03, "range": "0.05 eV, of values near zero (0.01 eV without RPBE)"}, "top_above_the_free_molecule_eV": {"rev-vdW-DF2": -0.32, "r²SCAN+rVV10": -0.29, "optB88-vdW": -0.35, "RPBE": 0.05, "range": "0.40 eV, 158% of their mean size (0.06 eV without RPBE)", "signs": "differ, but only by RPBE's"}, "reaction_energy_eV": {"rev-vdW-DF2": -1.43, "r²SCAN+rVV10": -1.56, "optB88-vdW": -1.44, "RPBE": -1.28, "range": "0.28 eV, 20% of their mean size (0.13 eV without RPBE)", "signs": "agree"}, "rates": {"about": "By transition-state theory, at kT/h over the highest in free energy of the top and the two sides, with no tunnelling, diffusion or count of equivalent paths. Where two fragments meet, a constant is per site, and is to be multiplied by both coverages. The adsorbate's atoms vibrate harmonically on a rigid slab, with imaginary modes and those under 50 cm⁻¹ raised to that, which understates the entropy of what is loosely bound.", "°C": [200, 300, 400], "forward": {"rev-vdW-DF2_zero_point_change_to_the_top_eV": -0.04, "rev-vdW-DF2_prefactor_over_the_top_at_300_°C_per_s": "8.1e+11", "log10_rate_constant_per_s": {"rev-vdW-DF2": [12.6, 12.4, 12.4], "r²SCAN+rVV10": [12.5, 12.4, 12.3], "optB88-vdW": [12.4, 12.3, 12.3], "RPBE": [12.0, 12.0, 12.0], "range": [0.6, 0.4, 0.4], "range_without_RPBE": [0.2, 0.1, 0.1]}}, "backward": {"rev-vdW-DF2_zero_point_change_to_the_top_eV": -0.06, "rev-vdW-DF2_prefactor_over_the_top_at_300_°C_per_s": "6.9e+12", "log10_rate_constant_per_s": {"rev-vdW-DF2": [-1.7, 0.9, 2.7], "r²SCAN+rVV10": [-3.1, -0.2, 1.8], "optB88-vdW": [-1.9, 0.7, 2.6], "RPBE": [-0.5, 1.8, 3.5], "range": [2.6, 2.0, 1.7], "range_without_RPBE": [1.4, 1.1, 0.9]}}, "from_the_gas": {"about": "Of an ideal gas that is trapped at every collision, and then either leaves or takes this step, on 15 sites a nm².", "collisions_per_site_and_s_at_10_Pa": [7100.0, 6500.0, 6000.0], "log10_chance_per_collision": {"rev-vdW-DF2": [0.0, -0.1, -0.3], "r²SCAN+rVV10": [-0.1, -0.2, -0.4], "optB88-vdW": [0.0, -0.1, -0.2], "RPBE": [-3.1, -2.9, -2.8], "range": [3.1, 2.8, 2.6], "range_without_RPBE": [0.1, 0.1, 0.2]}}}, "in_rev-vdW-DF2": {"apart": {"HI*": "no bond to the slab", "H*": "H to 2 Al and 1 Ti", "I*": "I to 2 Al"}, "along_the_path": {"before": {"eV_against_the_top_on_the_structures_mesh": 0.0, "parting_I1–H2_Å": 1.71, "bonded": "no bond to the slab"}, "top": {"eV_against_the_top_on_the_structures_mesh": 0.0, "parting_I1–H2_Å": 1.74, "bonded": "no bond to the slab"}, "after": {"eV_against_the_top_on_the_structures_mesh": -1.42, "parting_I1–H2_Å": 3.77, "bonded": "I to 2 Al; H to 2 Al and 1 Ti"}}, "at_the_top": {"bonds_to_the_slab_Å": "none, and the nearest contact is 2.32 Å", "own_bonds_Å": {"I1–H2": 1.74}, "bader_charge_e": -0.22, "bader_charges_e": {"I1": -0.13, "H2": -0.09}, "work_function_eV": {"clean": 4.3, "with_it": 4.43}, "largest_move_of_a_slab_atom_Å": 0.02, "wavenumbers_cm-1": "3 13 28 271 350 1223", "structure_Å": "I1 0.00 0.00 2.98; H2 -0.28 0.97 1.57"}}, "notes": ["No barrier was sought between the gas and its adsorbed state."], "doubts": ["Some of these results are doubtful; see the notes after them."], "notes_on_the_results": {"doubts": ["On a rigid slab the saddle has no imaginary mode, so its lowest one is left out of the rates."]}, "run_times": ["a search for a fragment's poses with the learned potential PET-MAD (86 atoms): 128 s on 16 vCPUs (AMD EPYC).", "a search for a step's saddles with the learned potential PET-MAD (86 atoms): 787 s on 16 vCPUs (AMD EPYC).", "rev-vdW-DF2 search for a saddle and its ends in our DFT code, with the learned potential PET-MAD choosing the steps, 2 runs (86 atoms): 820 to 1,377 s each on 16 vCPUs (AMD EPYC, Intel Xeon).", "rev-vdW-DF2 relaxation of a slab in our DFT code (84 atoms): 22 s on 16 vCPUs (AMD EPYC).", "rev-vdW-DF2 single point on a slab in our DFT code, with a search for lower electronic states, 3 runs (84 to 86 atoms): 16 to 506 s each on 16 vCPUs (AMD EPYC, Intel Xeon).", "r²SCAN+rVV10 single point on a slab in our DFT code, with a search for lower electronic states, 2 runs (84 to 86 atoms): 87 to 392 s each on 16 vCPUs (AMD EPYC, Intel Xeon).", "optB88-vdW single point on a slab in our DFT code, with a search for lower electronic states, 2 runs (84 to 86 atoms): 23 to 50 s each on 16 vCPUs (AMD EPYC).", "RPBE single point on a slab in our DFT code, with a search for lower electronic states, 2 runs (84 to 86 atoms): 21 to 81 s each on 16 vCPUs (AMD EPYC, Intel Xeon).", "searches for saddles and their ends with a learned potential, and not DFT (86 atoms): 24 s on one shared H100.", "rev-vdW-DF2 force constants of an adsorbate by finite differences in our DFT code (86 atoms): 121 s on 16 vCPUs (AMD EPYC)."]}